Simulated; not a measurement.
{"formula": "Zr2Ti5NbCo2", "space_group": "P4/mbm", "property": "plasma frequency and Fermi velocity", "method": {"name": "r²SCAN", "program": "The DFT code and BoltzTraP2 26.3.1", "known_error": "In our tests on 28 metals, its plasma frequencies missed the measured ones by 13% in the median and were mostly too high, most of all in the magnets Fe and FeSn, at 1.7 and 2.6 times the measured."}, "notes": ["BoltzTraP2 interpolated the bands from 450 irreducible k-points. The sums over the Fermi surface are at 300 K, without spin–orbit coupling. The plasma frequency is Drude's, unscreened. All electrons are taken to have one mean free path λ, which isn't calculated. Correlations that make electrons heavier are left out.", "The remaining notes are on the crystal's structure and ground state.", "r²SCAN puts the magnetic metals Cr, Fe and Co too low in energy beside many of their compounds, so one that has been made can seem unstable, most of all where that element is among its competing phases."], "structure": {"cell": {"a": 10.544, "c": 3.063}, "sites": [["Zr", "4g", 0.1772, 0.6772, 0], ["Ti", "2c", 0, 0.5, 0.5], ["Ti", "8j", 0.0621, 0.2109, 0.5], ["Nb", "2a", 0, 0, 0], ["Co", "4g", 0.3753, 0.8753, 0]], "relaxed_in": "r²SCAN", "starting_structure": "a calculated one from the Alexandria database"}, "values": {"plasma_frequency_eV": 3.0, "rms_fermi_velocity_1e5_m_per_s": 2.31, "resistivity_times_mean_free_path_1e-16_ohm_m2": 14.4, "lowest_plasma_frequency_eV": 1.83, "highest_plasma_frequency_eV": 4.5, "resistivity_times_mean_free_path_along_best_axis_1e-16_ohm_m2": 7.33, "resistivity_times_mean_free_path_along_worst_axis_1e-16_ohm_m2": 28.1}, "ground_state": {"method": "r²SCAN", "program": "dft", "energy_above_hull_meV_per_atom": 72, "magnetic_order": "none"}, "notes_on_the_results": {"notes": ["The plasma frequency is 1.83 eV in the ab plane and 4.50 along c, with a root mean square of 3.00. On their own k-mesh, these sums have 1.10 states per eV and atom at the Fermi level.", "The resistivity times λ is 28.1 × 10⁻¹⁶ Ω m² in the ab plane and 7.33 along c, with a harmonic mean of 14.4."]}, "run_times": {"this_property": ["r²SCAN single point with band energies, 7 runs (20 atoms, 126 k-points): from 22 s (bands at 78 k-points) to 2.6 min (bands at 450 k-points) on 16 vCPUs (Intel Xeon), summing to 9.5 min.", "BoltzTraP2, band interpolation and Boltzmann transport, 4 runs (20 atoms, 21 bands): from 4 s (78 irreducible k-points) to 6 s (450 irreducible k-points) on 4 vCPUs (AMD EPYC), summing to 19 s.", "Together these used 2.5 vCPU-hours."]}}